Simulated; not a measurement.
{"material": "amorphous SiO₂/largely crystalline HfO₂ with an oxide layer of 75% In and 25% Ho", "family": "dipole layers between amorphous silica and largely crystalline hafnia", "design": {"dopant": "Ho", "codopant": "In", "share": 75}, "added_cations_1e14_per_cm2": {"Ho": 1.81, "In": 5.44}, "method": "Learned potentials made this structure. NEP89 quenched the two films, and PET-MAD relaxed them, and then, with every mass set to 25 u, melted the middle of the stack at 5000 K, held it at 3200 K for 4.5 ps, cooled it to 1400 K in 9 ps and then to 100 K, and relaxed it. r²SCAN in our DFT code at 500 eV (PAW, Γ point, dipole correction) then relaxed it for up to 12 steps, towards 0.12 eV/Å. Atoms tagged 0 stayed where the potentials put them, and those tagged 2 moved as one body. The undoped stacks' and crystalline oxides' values were calculated beforehand in our DFT code, with the same PAW files. A threshold shift is the vacuum step of a blank, which is the same stack with a layer of HfO₂, less this stack's. The learned potential is poor for open 4f shells, so it melted Y in place of Ho, and only the DFT relaxation tells the two apart. There Ho is trivalent, with its 4f electrons held in the core, so their levels are left out of the gap.", "check_against_measurements": "This method missed its check: for six elements, differences between mean shifts were 0.32 V off, where 0.25 was allowed and predicting no change gives 0.44. That supports a large change's direction, and not its size. The other quantities are unchecked. No measured shift was compared for Ho. No measured shift was compared for In.", "limits": "There is no silicon channel, gate metal or fixed charge, and the layer was put at the interface by hand. The potentials have no explicit long-range electrostatics. PET-MAD's energies favour large dipoles more than r²SCAN's do, so it probably exaggerates differences between layers. The slab's free faces can set its gap. The melt's height is fixed by an assumed volume for each oxide, which the added thickness mostly repeats.", "note": "This is one small glass. Its step scatters from glass to glass by 0.6 to 1.2 V, depending on the layer, so only the mean of many is a prediction. A state's shares are as our DFT code divides it among the atoms, and another division would give other shares.", "caution": "Some of these results are doubtful; see the notes after them.", "zero_of_the_shifts": "The blank only adds HfO₂ to HfO₂, which should shift nothing, yet its vacuum step lies 0.26 ± 0.05 V from that of the stack with no layer, for an unknown cause. So the zero of these shifts is unsure by about that much, and those from the blank were mostly more negative than the measured ones. This layer's mean shift is negative from the blank and positive from the stack with no layer, so the calculation doesn't show which way it moves a threshold.", "threshold_shift_of_all_cells_V": {"mean": -0.193, "standard_error": 0.067, "cells": 126, "mean_from_the_stack_with_no_layer": 0.059}, "r2SCAN": {"vacuum_step_hafnia_less_silica_eV": -1.113, "slab_gap_eV": 3.64, "highest_filled_state_shares": {"Si": 0.0, "O": 0.95, "Hf": 0.04, "In": 0.0, "Ho": 0.0}, "lowest_empty_state_shares": {"Si": 0.03, "O": 0.58, "Hf": 0.07, "In": 0.3, "Ho": 0.03}, "threshold_shift_V": -0.72, "largest_force_left_eV_per_angstrom": 0.139, "dopants": {"Ho": {"effective_coordination_number": 4.4, "oxygen_bond_angstrom": 2.193, "share_of_its_oxygens_on_Si": 0.33, "share_of_its_oxygens_on_Hf": 0.56}, "In": {"effective_coordination_number": 5.08, "oxygen_bond_angstrom": 2.132, "share_of_its_oxygens_on_Si": 0.31, "share_of_its_oxygens_on_Hf": 0.69}}, "Si_O_Si_bridges": 43, "oxygens_on_one_Si": 10, "O_O_bonds": 0}, "structure_from_the_learned_potentials": {"cell_angstrom": [10.5, 10.5, 29.0], "elements": "Si O O O O Si O Si O O O O O O O O Si O O O O Si Si O Si Si Si Si O O O O O O O O O Si O O O Si Si O O O Si O Si Si Si Si O O Si O O O O O O O Si Si O O Si Si O Si O O Hf O O O Hf O O Hf O Hf Hf Hf O O O Hf Hf Hf O O O O O O O O O O O Hf O Hf Hf O O O Hf Hf O Hf O Hf O O O O O Hf Hf O O O O O Hf O O O O Hf Hf O Hf O O O O O O O Hf Hf O O O O In In In O Ho O O In O O In O In Ho O O", "tags": "11111001100110100000000001110111011111111100100110011011011010110000000121211111112121121212121212212222112111111121222221222111221221112222122211111111111111111111", "positions_angstrom": [[1.322, 10.4, 11.766], [9.013, 5.416, 14.252], [8.203, 10.001, 12.767], [0.524, 5.735, 12.382], [4.305, 0.23, 10.415], [8.188, 0.898, 6.786], [1.486, 5.811, 5.137], [3.604, 9.86, 13.757], [8.834, 7.419, 12.415], [5.612, 6.841, 7.133], [10.018, 4.666, 8.396], [8.054, 3.399, 9.958], [1.154, 3.336, 14.99], [2.063, 1.444, 7.757], [8.725, 9.095, 10.315], [3.98, 1.221, 5.808], [5.26, 0.381, 6.379], [0.76, 6.857, 7.452], [5.217, 0.581, 7.98], [10.128, 4.132, 5.89], [8.543, 2.496, 7.112], [6.962, 6.324, 7.932], [1.515, 7.2, 6.046], [6.756, 0.891, 5.974], [4.861, 9.972, 9.088], [1.15, 4.804, 11.188], [9.514, 2.638, 10.222], [8.002, 1.116, 12.317], [9.312, 0.175, 5.812], [2.631, 4.201, 11.522], [7.331, 5.089, 11.87], [2.614, 9.681, 12.492], [3.102, 7.544, 6.26], [0.168, 9.278, 11.954], [4.125, 2.138, 12.203], [1.024, 1.215, 12.62], [6.244, 9.354, 9.678], [7.369, 2.465, 14.987], [1.493, 0.101, 10.124], [10.3, 1.784, 9.05], [6.61, 5.544, 9.298], [4.994, 0.844, 11.756], [1.259, 4.335, 5.85], [4.125, 8.691, 8.395], [1.381, 5.676, 9.814], [7.865, 5.227, 7.066], [2.407, 1.551, 6.127], [6.207, 7.112, 14.86], [9.887, 6.47, 13.323], [0.943, 5.465, 8.273], [9.067, 4.085, 7.145], [7.718, 9.151, 9.07], [6.553, 1.255, 11.619], [0.387, 9.993, 7.676], [9.133, 8.908, 11.845], [8.175, 2.076, 13.607], [1.448, 0.438, 5.431], [9.125, 1.432, 11.248], [8.451, 9.201, 16.107], [7.754, 7.709, 8.365], [0.075, 3.629, 10.927], [8.077, 10.421, 8.131], [6.859, 4.458, 10.487], [4.174, 3.761, 11.872], [0.643, 8.482, 5.493], [5.111, 9.277, 6.054], [0.287, 9.986, 6.053], [4.492, 8.036, 6.938], [2.027, 2.975, 5.393], [0.948, 0.635, 8.677], [1.867, 4.512, 7.353], [3.312, 0.648, 14.728], [8.505, 9.68, 22.325], [8.835, 4.591, 18.073], [4.624, 9.673, 23.811], [6.08, 9.358, 19.444], [10.328, 8.432, 16.02], [6.522, 1.103, 15.288], [8.451, 7.809, 18.31], [1.909, 6.188, 17.817], [3.227, 4.637, 18.386], [4.752, 7.802, 19.679], [0.671, 0.919, 23.422], [10.217, 0.924, 19.701], [7.39, 0.931, 22.041], [6.339, 4.095, 18.662], [6.053, 6.199, 20.205], [5.922, 0.926, 23.435], [4.669, 7.519, 16.244], [3.262, 6.164, 22.33], [8.818, 0.831, 18.161], [1.816, 9.666, 23.849], [3.547, 9.503, 20.229], [4.625, 6.168, 23.812], [6.286, 1.284, 18.217], [1.817, 6.164, 23.849], [6.383, 3.727, 14.934], [7.07, 6.18, 23.863], [1.82, 2.665, 23.848], [8.805, 6.125, 20.236], [4.675, 4.424, 21.847], [0.673, 7.917, 23.426], [4.671, 0.921, 21.85], [0.672, 4.416, 23.425], [2.381, 2.642, 18.381], [8.48, 2.806, 16.167], [4.628, 2.676, 23.804], [0.431, 6.285, 16.459], [7.791, 2.666, 18.205], [10.016, 7.997, 19.708], [3.503, 6.247, 20.251], [7.553, 9.703, 18.109], [3.578, 0.677, 18.136], [10.25, 4.42, 19.658], [9.918, 0.931, 21.838], [3.774, 2.67, 20.041], [9.922, 7.925, 21.842], [4.675, 7.916, 21.853], [9.875, 9.68, 23.796], [5.921, 4.426, 23.437], [8.508, 6.18, 22.33], [3.366, 7.888, 17.98], [7.393, 7.928, 22.045], [7.071, 2.677, 23.857], [7.067, 9.677, 23.854], [8.707, 9.679, 20.092], [4.663, 4.591, 19.761], [0.707, 9.667, 20.07], [2.144, 0.916, 22.034], [9.876, 6.174, 23.804], [8.731, 2.714, 20.027], [8.506, 2.68, 22.326], [3.261, 9.667, 22.332], [0.893, 4.09, 17.806], [7.394, 6.015, 18.738], [0.709, 8.271, 17.913], [9.919, 4.428, 21.841], [2.148, 7.915, 22.04], [7.392, 4.433, 22.046], [2.144, 4.416, 22.035], [0.863, 2.751, 20.003], [9.878, 2.676, 23.798], [5.924, 7.924, 23.439], [3.26, 2.668, 22.327], [3.899, 8.605, 14.69], [5.319, 3.871, 10.712], [5.74, 9.431, 16.607], [1.074, 1.05, 18.172], [4.918, 0.668, 19.757], [6.729, 5.396, 13.77], [2.169, 9.689, 18.538], [3.548, 2.706, 16.587], [3.268, 4.148, 15.054], [0.754, 6.203, 19.531], [0.042, 7.602, 14.248], [1.233, 1.292, 14.665], [4.523, 4.592, 13.222], [5.794, 6.943, 17.846], [4.748, 0.962, 16.441], [0.735, 10.062, 15.574], [10.08, 4.408, 16.013], [6.841, 9.31, 14.689], [5.055, 10.23, 12.992], [3.314, 6.027, 16.07]]}, "structure_after_r2SCAN": {"cell_angstrom": [10.5, 10.5, 29.0], "elements": "Si O O O O Si O Si O O O O O O O O Si O O O O Si Si O Si Si Si Si O O O O O O O O O Si O O O Si Si O O O Si O Si Si Si Si O O Si O O O O O O O Si Si O O Si Si O Si O O Hf O O O Hf O O Hf O Hf Hf Hf O O O Hf Hf Hf O O O O O O O O O O O Hf O Hf Hf O O O Hf Hf O Hf O Hf O O O O O Hf Hf O O O O O Hf O O O O Hf Hf O Hf O O O O O O O Hf Hf O O O O In In In O Ho O O In O O In O In Ho O O", "tags": "11111001100110100000000001110111011111111100100110011011011010110000000121211111112121121212121212212222112111111121222221222111221221112222122211111111111111111111", "positions_angstrom": [[1.36, 10.187, 11.679], [9.098, 5.207, 14.086], [8.377, 9.851, 12.655], [0.656, 5.625, 12.364], [4.322, 0.233, 10.408], [8.188, 0.898, 6.786], [1.486, 5.811, 5.137], [3.631, 9.476, 13.571], [8.888, 7.209, 12.191], [5.612, 6.841, 7.133], [10.018, 4.666, 8.396], [8.083, 3.306, 9.79], [1.245, 3.05, 14.772], [2.063, 1.444, 7.757], [8.779, 9.059, 10.232], [3.98, 1.221, 5.808], [5.26, 0.381, 6.379], [0.76, 6.857, 7.452], [5.217, 0.581, 7.98], [10.128, 4.132, 5.89], [8.543, 2.496, 7.112], [6.962, 6.324, 7.932], [1.515, 7.2, 6.046], [6.756, 0.891, 5.974], [4.861, 9.972, 9.088], [1.217, 4.684, 11.146], [9.537, 2.589, 10.134], [8.13, 0.954, 12.193], [9.312, 0.175, 5.812], [2.685, 4.018, 11.474], [7.416, 4.886, 11.729], [2.707, 9.472, 12.251], [3.102, 7.544, 6.26], [0.291, 8.974, 11.765], [4.246, 2.032, 12.274], [0.966, 0.894, 12.634], [6.25, 9.349, 9.67], [7.564, 2.265, 14.793], [1.499, 0.068, 10.082], [10.334, 1.808, 8.946], [6.589, 5.498, 9.263], [5.058, 0.702, 11.78], [1.259, 4.335, 5.85], [4.125, 8.691, 8.395], [1.442, 5.6, 9.803], [7.865, 5.227, 7.066], [2.407, 1.551, 6.127], [6.414, 6.979, 14.552], [9.91, 6.318, 13.19], [0.943, 5.465, 8.273], [9.067, 4.085, 7.145], [7.716, 9.151, 9.05], [6.624, 1.082, 11.631], [0.387, 9.993, 7.676], [9.234, 8.722, 11.712], [8.403, 1.94, 13.433], [1.448, 0.438, 5.431], [9.161, 1.307, 11.054], [8.532, 9.09, 16.039], [7.754, 7.709, 8.365], [0.089, 3.554, 10.898], [8.077, 10.421, 8.131], [6.885, 4.325, 10.351], [4.264, 3.614, 11.759], [0.643, 8.482, 5.493], [5.111, 9.277, 6.054], [0.287, 9.986, 6.053], [4.492, 8.036, 6.938], [2.027, 2.975, 5.393], [0.948, 0.635, 8.677], [1.867, 4.512, 7.353], [3.287, 0.224, 14.578], [8.959, 9.45, 22.025], [9.228, 4.377, 17.766], [5.078, 9.443, 23.511], [6.483, 9.103, 19.135], [10.389, 8.117, 16.01], [6.732, 0.891, 15.049], [9.059, 7.582, 17.941], [2.239, 5.941, 17.491], [3.648, 4.413, 18.116], [5.146, 7.568, 19.338], [1.124, 0.688, 23.122], [10.723, 0.751, 19.425], [7.844, 0.701, 21.742], [6.758, 3.891, 18.384], [6.479, 6.007, 19.856], [6.375, 0.696, 23.135], [4.862, 7.296, 15.884], [3.716, 5.934, 22.031], [9.34, 0.69, 17.925], [2.269, 9.436, 23.549], [3.964, 9.272, 19.906], [5.078, 5.937, 23.512], [6.811, 0.971, 18.051], [2.27, 5.933, 23.55], [6.564, 3.507, 14.751], [7.523, 5.949, 23.563], [2.273, 2.434, 23.548], [9.208, 5.906, 19.917], [5.128, 4.193, 21.547], [1.126, 7.686, 23.126], [5.124, 0.691, 21.55], [1.125, 4.186, 23.125], [2.799, 2.466, 18.104], [8.702, 2.572, 15.946], [5.081, 2.445, 23.504], [0.666, 6.045, 16.188], [8.179, 2.444, 17.981], [10.526, 7.717, 19.44], [3.94, 6.023, 19.968], [8.073, 9.59, 18.028], [3.997, 0.526, 17.854], [10.65, 4.204, 19.379], [10.371, 0.7, 21.538], [4.22, 2.447, 19.749], [10.375, 7.695, 21.542], [5.128, 7.686, 21.553], [10.328, 9.45, 23.496], [6.375, 4.196, 23.137], [8.961, 5.949, 22.031], [3.747, 7.623, 17.697], [7.846, 7.698, 21.745], [7.524, 2.447, 23.557], [7.521, 9.447, 23.554], [9.138, 9.426, 19.817], [5.085, 4.371, 19.471], [1.14, 9.453, 19.73], [2.597, 0.686, 21.734], [10.329, 5.944, 23.504], [9.176, 2.533, 19.774], [8.959, 2.45, 22.026], [3.714, 9.437, 22.032], [1.288, 3.908, 17.54], [7.785, 5.832, 18.389], [1.2, 7.939, 17.668], [10.373, 4.198, 21.541], [2.602, 7.684, 21.741], [7.846, 4.203, 21.746], [2.598, 4.185, 21.736], [1.316, 2.546, 19.721], [10.332, 2.446, 23.498], [6.377, 7.693, 23.14], [3.714, 2.438, 22.027], [3.771, 8.097, 14.33], [5.366, 3.674, 10.564], [5.575, 9.214, 16.004], [1.521, 0.857, 17.854], [5.32, 0.435, 19.458], [6.833, 5.186, 13.61], [2.597, 9.472, 18.179], [3.753, 2.502, 16.202], [3.294, 3.919, 14.724], [1.19, 5.95, 19.311], [-0.132, 7.521, 14.145], [1.263, 0.976, 14.665], [4.66, 4.514, 13.046], [6.221, 6.775, 17.459], [4.861, 0.725, 15.983], [0.779, 9.761, 15.595], [10.279, 4.193, 15.763], [7.094, 9.113, 14.489], [5.105, 9.992, 12.916], [3.518, 5.719, 15.805]]}, "notes_on_the_results": {"known_limit": "Where our DFT code holds a lanthanide's 4f shell in the core, it uses pslibrary's PAW files with an added f projector. That projector was set by agreement with VASP, so a repeat in VASP isn't wholly independent. "}, "run_times": ["melt and quench of 2 cells with the learned potential PET-MAD, 64 runs (164 atoms): 1,989 to 6,169 s each on 4 vCPUs (AMD EPYC, Intel Xeon).", "r²SCAN relaxation in our DFT code, 128 runs (164 atoms): 141 to 1,187 s each on 16 vCPUs (AMD EPYC, Intel Xeon).", "HSE06 single point in our DFT code, 4 runs (164 atoms): 423 to 1,317 s each on 16 vCPUs (AMD EPYC, Intel Xeon)."]}